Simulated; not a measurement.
{"formula": "ScZr5N4", "space_group": "C2/m", "property": "optical response and colour of a metal", "method": {"name": "r²SCAN", "program": "dft", "known_error": "In our tests on 21 metals, its reflectance near 633 nm missed the measured one by 4 percentage points in the median, but by 19 to 28 in copper, TiN and AuAl₂, and in an earlier test by 38 in VN."}, "notes": ["The spectrum is that of independent particles, without local fields or spin–orbit coupling. The free electrons' damping isn't calculated, but taken as 0.1 eV. The transitions between bands are smeared by 0.1 eV, and their lifetimes, which would smooth peaks and dips, are left out.", "A reflectance is a flat surface's at normal incidence, and the colour is that of its mirror reflection in daylight. They and ε are means over polarisations. The film is free-standing and has that mean ε, and the sunlight is AM1.5G. The sphere is far smaller than the wavelength, and a value for a range is a mean over photon energy.", "The lowest plasmon is taken as the first energy at which ε₁ rises through zero with an ε₂ under 2, or under 5 if that zero is sharp. The strongest peak of energy loss can lie far higher. Over 8 eV ε₁ often grazes zero, so the plasmon can be many eV wide, and another zero could have counted. Its energy hasn't been tested against measurement."], "values": {"unscreened_plasma_energy_of_free_electrons_eV": 3.19, "least_unscreened_plasma_energy_over_polarisations_eV": 2.14, "polarisation_of_plasmon_and_onset": "in the direction in which the crystal conducts best", "lowest_plasmon_eV": 14.3, "interband_onset_eV": null, "reflectance_percent": {"450 nm": 41, "550 nm": 49, "633 nm": 50, "650 nm": 51}, "permittivity_at_633_nm": {"ε1": 0.62, "ε2": 17}, "interband_ε2": {"0.5 eV": 38, "0.75 eV": 30, "1 eV": 27, "1.25 eV": 22, "1.5 eV": 21, "2 eV": 16, "3 eV": 10, "5 eV": 5.6}, "colour_CIELAB": {"L*": 75, "a*": -2, "b*": 7, "C*": 7}, "sunlight_absorbed_by_an_opaque_piece_percent": 47, "daylight_through_a_10_nm_film_percent": 30, "width_of_hyperbolic_range_eV": 0.0, "absorption_of_a_small_sphere_in_water_um2_per_um3": {"400 to 700 nm": 19, "700 to 1350 nm": 6.3}, "mean_interband_ε2_from_800_to_2500_nm": 27}, "structure": {"cell": {"a": 13.84, "b": 3.278, "c": 6.591, "beta": 104.25}, "sites": [["Sc", "2a", 0, 0, 0], ["Zr", "2c", 0, 0, 0.5], ["Zr", "4i", 0.3316, 0, 0.6827], ["Zr", "4i", 0.3374, 0, 0.1528], ["N", "4i", 0.166, 0, 0.0833], ["N", "4i", 0.4963, 0, 0.7494]], "relaxed_in": "r²SCAN", "starting_structure": "a calculated one from the Alexandria database"}, "ground_state": {"method": "r²SCAN", "program": "dft", "energy_above_hull_meV_per_atom": 66, "magnetic_order": "none"}, "notes_on_the_results": {"notes": ["The free electrons' plasma energy is 3.19 eV (4.3 along b, 2.7 at 7° from c and 2.1 nearly perpendicular to the bc plane). The plasmon is given for light polarised in the direction in which the crystal conducts best. That polarisation's ε₁ first rises through zero at 1.51 eV, but with an ε₂ of 12 that is too damped to count as a plasmon. The lowest zero that is sharp, or has little loss, is the plasmon at 14.30 eV.", "Up to 8 eV, the mean ε₂ of the transitions between bands has a local peak of 7.5 at 6.6 eV. For light polarised in the direction in which the crystal conducts best, the ε₂ of the transitions between bands is already over 1 at 0.3 eV, the lowest energy that is looked at, so no onset is given. A clear window, in which it stays under 1 just above the plasmon, is looked for only where the plasmon lies under 5 eV.", "At 633 nm, by axis, ε is −1.4 + 15i along b, −1.1 + 15i nearly perpendicular to the ab plane and 4.4 + 19i at 7° from a.", "The absorption of a small sphere of it in water has no strong, clear peak between 0.5 and 5 eV, but rises to 41 μm² per μm³ by 5 eV. The sphere's plasmon needs ε₁ near −3.5 and a small ε₂.", "From 0.45 eV to 3.90 eV, ε₁ is negative for one polarisation and positive for another, and that is the widest of several such stretches. But to count as hyperbolic it has to be larger in size than ε₂ in both, and no such range is 0.05 eV wide. Within that stretch it comes nearest at 0.95 eV, where ε is −17 + 20i along b and 15 + 24i at 28° from a."]}, "run_times": {"this_property": ["r²SCAN single point with independent-particle optics (10 atoms, 450 k-points, 75 empty bands): 8.8 min on 16 vCPUs (AMD EPYC)."]}}